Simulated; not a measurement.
{"formula": "LiF", "space_group": "Fm-3m", "property": "elastic stiffness", "method": {"name": "r²SCAN, from the stresses under strains of about 1% with the atoms relaxed, at 0 K", "program": "dft", "known_error": "In our tests of r²SCAN on semiconductors and insulators without moments, the bulk modulus was typically 6% from the measured one (167 crystals), and the shear modulus 4%, mostly too high (57)."}, "notes": ["The constants are the independent ones, in Voigt's notation.", "The first three moduli are a polycrystal's, as Hill's means of Reuss's and Voigt's bounds, and they give the sound speeds and the Debye temperature. The hydrostatic bulk modulus is a single crystal's, in the limit of zero pressure. The minimum conductivity is Cahill's estimate of what vibrations alone would carry in the same solid fully disordered, at high temperature, and isn't the crystal's.", "An elastically stable crystal can still have unstable vibrations.", "The remaining notes are on the crystal's structure and ground state.", "The gap of a halide in r²SCAN is typically 25 to 35% too narrow, by our tests."], "caution": "The crystal's structure or ground state is in some doubt; see the notes after the results.", "structure": {"cell": {"a": 3.99}, "sites": [["Li", "4a", 0, 0, 0], ["F", "4b", 0.5, 0.5, 0.5]], "relaxed_in": "r²SCAN", "starting_structure": "a measured one from the Crystallography Open Database"}, "values": {"bulk_modulus_GPa": 77.6, "shear_modulus_GPa": 57.8, "young_modulus_GPa": 139, "poisson_ratio": 0.2, "elastically_stable": true, "elastic_constants_GPa": {"C11": 139, "C12": 46.9, "C44": 67.3}, "density_g_per_cm3": 2.71, "hydrostatic_bulk_modulus_GPa": 77.6, "bulk_modulus_bounds_GPa": [77.6, 77.6], "shear_modulus_bounds_GPa": [56.8, 58.8], "universal_anisotropy_index": 0.17, "bulk_over_shear_modulus": 1.34, "young_moduli_along_x_y_z_GPa": [115, 115, 115], "linear_compressibilities_along_x_y_z_per_TPa": [4.3, 4.3, 4.3], "longitudinal_sound_speed_km_per_s": 7.55, "transverse_sound_speed_km_per_s": 4.62, "mean_sound_speed_km_per_s": 5.1, "debye_temperature_K": 761, "minimum_lattice_thermal_conductivity_W_per_m_K": 2.3}, "measured": ["The measured bulk modulus is 70.4 GPa, at 298 K, by ultrasonic pulse superposition, on a single crystal (Jones, thesis, 1976).", "The measured isotropic shear modulus is 49.1 GPa, at 298 K, from the elastic constants, on a single crystal (Jones, thesis, 1976).", "The measured isotropic Poisson's ratio is 0.216 (quoted by Toher et al., arXiv:1611.05714, 2016).", "The measured hardness is 1 GPa (Combes et al., Journal of the Optical Society of America, 1951).", "The measured longitudinal speed of sound is 7.32 km/s (quoted by Belomestnykh, 2004).", "The measured Debye temperature is 700 K, for the lattice at 273 K, from the elastic constants, on a single crystal (quoted by Raransky et al., Journal of Physical Studies, 2011).", "The measured elastic constants are C₁₁ = 114.4 GPa and C₄₄ = 63.9 GPa, at 298 K, by ultrasonic pulse superposition, on a single crystal (Jones, thesis, 1976).", "The measured elastic constant C₁₂ is 44.3 GPa (quoted by Yazar et al., Turkish Journal of Physics, 2001).", "Crystals usually soften as they warm, so a modulus that is measured at room temperature tends to lie below the true one at 0 K.", "A hardness depends on the load, and on the sample's defects and grain size.", "Measured: C11 112 GPa (rocksalt).", "Measured: C11 111.2 GPa (single crystal, 300 K).", "Measured: C12 42 GPa (rock-salt, single crystal, 293 K).", "Measured: C12 42 GPa (300 K).", "Measured: C12 42 GPa (single crystal, 300 K).", "Measured: C44 63.5 GPa (NaCl structure, single crystal, 298 K, adiabatic, ultrasonic).", "Measured: C44 63.64 GPa (NaCl type, single crystal, 298 K).", "Measured: C44 64.9 GPa (NaCl structure, single crystal, adiabatic, extrapolated to 0 K).", "Measured: Debye temperature 740 K (value at 0 K).", "Measured: Debye temperature 732 K (calorimetric, low-temperature specific heat).", "Measured: Debye temperature 737 K (calorimetric, from T^3 law near 0 K).", "Measured: Poisson's ratio 0.225.", "Measured: Poisson's ratio 0.216 (NaCl structure, polycrystal, 298 K, Voigt-Reuss-Hill average of single-crystal constants, from single-crystal elastic constants).", "Measured: Young's modulus 91 GPa.", "Measured: Young's modulus 110 GPa.", "Measured: Young's modulus 116 GPa (cubic, polycrystal, 293 K).", "Measured: bulk modulus 70 GPa (300 K).", "Measured: bulk modulus 69.8 GPa (298 K, adiabatic).", "Measured: bulk modulus 69.58 GPa (rock salt, 295 K, adiabatic, Hill average from single-crystal constants, ultrasonic pulse).", "Measured: density 2.64 g/cm³ (cubic, 298 K).", "Measured: density 2.63 g/cm³ (cubic).", "Measured: density 2.6 g/cm³ (rock-salt).", "Measured: longitudinal speed of sound 7.144 km/s (rock salt, 295 K, adiabatic, Hill average from single-crystal constants, ultrasonic pulse).", "Measured: longitudinal speed of sound 7.2 km/s (298 K).", "Measured: shear modulus 46 GPa (polycrystal, 298 K).", "Measured: shear modulus 48.82 GPa (rock salt, 295 K, adiabatic, Hill average from single-crystal constants, ultrasonic pulse).", "Measured: shear modulus 51.5 GPa (treated as isotropic solid).", "Measured: transverse speed of sound 4.31 km/s.", "Measured: transverse speed of sound 4.301 km/s (rock salt, 295 K, adiabatic, Hill average from single-crystal constants, ultrasonic pulse)."], "ground_state": {"method": "r²SCAN", "program": "dft", "energy_above_hull_meV_per_atom": 0, "magnetic_order": "none"}, "notes_on_the_results": {"notes": ["The remaining notes are on the crystal's structure and ground state.", "Learned potentials relaxed some other structures of this formula and put them higher, and DFT didn't calculate them, so one may still be lower."]}, "run_times": {"this_property": ["r²SCAN relaxation in a fixed cell for the elastic constants, 2 runs (2 atoms, 10×10×10 k-mesh, 1 step): 3 s each on 4 vCPUs."]}}